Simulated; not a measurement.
{"material": "amorphous In₇₈Zn₁₃Sn₉ oxide", "nominal_atomic_percent": {"In": 31.45, "O": 59.68, "Sn": 3.63, "Zn": 5.24}, "how_its_cells_were_made": "The learned potential PET-MAD-S 1.6 cooled 6 melts of about 102 atoms (starting temperature 3300 to 3700 K) at 72 to 230 K/ps, with its pressure corrected to DFT's, to 45% of their starting temperature, and then to 300 K in a few ps. VASP, in r²SCAN+rVV10 without spin, then relaxed each glass's atoms and volume at 0 K. Springs kept the hot anions from pairing. So fast a quench leaves more disorder than a real glass has, and the composition may really crystallise or unmix.", "cell": "Number 4 of 6. One cell's values scatter about the glass's.", "atoms_in_the_cell": {"In": 32, "O": 61, "Sn": 4, "Zn": 5}, "structure": {"method": "A learned potential's quench, last relaxed in r²SCAN+rVV10 by our DFT code.", "cubic_cell_side_angstrom": 10.993, "positions_angstrom": {"In": [[6.6, 2.56, 10.91], [7.08, 6.43, 0.73], [9.37, 3.48, 1.26], [5.61, 10.27, 4.69], [3.74, 6.49, 6.89], [8.57, 10.98, 5.93], [3.71, 1.65, 2.09], [6.56, 4.21, 2.81], [2.94, 4.38, 3.84], [8.31, 0.78, 2.89], [6.93, 8.85, 8.33], [3.1, 10.96, 9.84], [1.09, 2.54, 9.8], [4.44, 7.6, 3.16], [0.24, 2.38, 3.87], [3.86, 3.8, 8.85], [1.34, 7.54, 1.34], [6.15, 10.31, 0.41], [0.74, 4.49, 6.72], [4.44, 7.88, 10.1], [3.98, 5.29, 0.53], [10.67, 9.37, 3.5], [2.84, 1.83, 6.53], [8.68, 3.04, 6.07], [9.65, 4.46, 9.25], [9.94, 5.66, 3.76], [5.97, 1.17, 7.94], [6.85, 5.91, 5.45], [2.51, 10.13, 4.29], [0.52, 0.49, 1.19], [9.59, 6.85, 6.86], [0.67, 9.96, 7.21]], "O": [[4.85, 5.73, 9.49], [7.14, 3.86, 4.86], [1.83, 3.11, 5.27], [9.45, 1.47, 4.72], [4.13, 8.92, 5.24], [5.89, 4.42, 0.8], [7.93, 5.58, 10.0], [2.42, 7.13, 10.5], [7.96, 1.62, 7.42], [5.19, 1.23, 0.75], [10.96, 4.0, 10.91], [2.6, 8.53, 2.79], [8.41, 7.79, 1.57], [4.18, 9.68, 0.1], [10.91, 3.1, 8.11], [10.47, 8.4, 7.83], [4.9, 8.02, 8.02], [5.01, 7.02, 1.1], [8.35, 5.17, 2.14], [6.02, 9.06, 3.05], [5.93, 6.17, 3.61], [8.1, 10.53, 1.17], [1.56, 9.69, 9.16], [2.78, 3.84, 10.66], [7.52, 2.5, 1.91], [8.79, 9.79, 9.46], [7.53, 7.05, 7.44], [0.13, 7.3, 3.06], [2.75, 1.93, 8.63], [2.52, 5.64, 2.04], [10.88, 4.21, 2.66], [10.76, 0.92, 10.2], [2.72, 4.7, 7.41], [6.87, 0.89, 4.49], [8.55, 6.93, 4.79], [2.28, 1.12, 0.39], [5.89, 3.27, 8.96], [10.25, 3.95, 5.2], [2.08, 2.85, 2.57], [2.38, 10.86, 6.37], [4.55, 10.73, 8.37], [4.69, 3.3, 3.36], [4.02, 0.5, 3.82], [4.84, 2.14, 6.49], [6.62, 8.38, 10.35], [8.75, 9.84, 4.07], [8.63, 2.75, 10.19], [2.23, 7.8, 7.43], [6.97, 0.66, 9.75], [6.8, 10.14, 6.68], [10.96, 5.87, 8.37], [10.73, 7.6, 10.73], [10.05, 0.23, 7.4], [10.1, 1.68, 2.08], [10.85, 9.55, 1.39], [8.36, 4.64, 7.45], [0.82, 9.08, 5.19], [5.47, 5.28, 6.83], [0.17, 6.22, 5.61], [0.93, 0.23, 3.35], [3.18, 6.24, 4.78]], "Sn": [[0.95, 7.62, 9.06], [6.65, 5.27, 8.49], [9.03, 0.86, 9.15], [9.26, 9.0, 0.24]], "Zn": [[3.71, 9.4, 7.18], [1.5, 7.29, 4.72], [1.34, 4.22, 1.3], [5.68, 2.41, 4.82], [7.75, 8.23, 3.36]]}}, "density": {"method": "The volume that VASP's r²SCAN+rVV10 gave after the learned potential's quench.", "known_error": "It was 4% from the measured density (root mean square) in 45 oxide glasses and dense films.", "g_per_cm3": 6.82}, "thermal_conductivity": {"method": "Calculated by the harmonic theory of Allen and Feldman, in r²SCAN+rVV10 without spin, by our plane-wave PAW DFT code. That relaxed the cell's atoms again at its volume, to 0.003 eV/Å, and found its force constants by perturbation theory, at 500 eV and Γ. They were interpolated to 4×4×4 wavevectors, with the long-ranged forces of the Born charges. A mode's diffusivity sums its couplings to the others by the heat flux, and we gave that sum's delta function a Gaussian's standard deviation of 0.98 meV, which is four spacings of the lower half of the modes. The modes have Bose–Einstein statistics, and the structure is frozen at every temperature. Anharmonicity, the long free paths of sound waves, any electrons' heat and a film's interfaces are left out.", "known_error": "It usually reads low, and it failed its check on films. For about 55 bulk oxide glasses at room temperature, it gave a median 0.8 of the measured value, and 0.65 to 1.1 for eight in ten. About a quarter of those were measured as diffusivities, which we multiplied by our own heat capacities. For 19 oxide and nitride films the median was 0.8 too, but that range was 0.5 to 1.6, and it predicted the changes between one laboratory's films no better than assuming none. In–Zn and In–Ga–Zn oxides read 0.45 to 0.75, and no oxide of Hf or Zr could be checked. Other temperatures are nearly unchecked, and the cold values can be much lower still, as Si₃N₄'s was at 100 K.", "at_300_k_w_per_m_k": 0.828, "along_x_y_and_z_at_300_k_w_per_m_k": [0.901, 0.778, 0.806], "by_temperature_w_per_m_k": {"100 K": 0.463, "150 K": 0.611, "200 K": 0.712, "250 K": 0.781, "300 K": 0.828, "400 K": 0.884, "500 K": 0.914, "600 K": 0.932}}, "dielectric_response": {"method": "Perturbation theory in r²SCAN+rVV10 by our DFT code, on a shifted 2×2×2 mesh, with the ions' part from the harmonic modes at Γ. One soft mode can dominate that part in a cell.", "known_error": "These weren't themselves checked against measurements. In 356 oxide cells both constants were a median 2% above those of a method in VASP, whose static constant erred by about 25% against measured oxides. That one was 1.6 to 1.8 times too high for five of nine films with much La or Zr, and only 0.4 to 0.6 of the four highest measured constants, those of Nb₂O₅, SrTa₂O₆, LaLuO₃ and a bismuth borate.", "electronic_dielectric_constant": 4.6, "static_dielectric_constant": 16.7, "mean_born_charges_e": {"In": 3.26, "O": -2.16, "Sn": 4.1, "Zn": 2.2}}, "notes_on_the_results": {"remarks": ["3 of the 6 melts showed Bragg peaks at first, and ended amorphous only when cooled again, faster."]}, "run_times": ["r²SCAN+rVV10 relaxation, perturbation theory with a field and Allen–Feldman sums in our DFT code (102 atoms): 782 s on 16 vCPUs (AMD EPYC)."]}